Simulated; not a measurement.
{"formula": "CuBe", "space_group": "Pm-3m", "property": "phonon-limited electrical resistivity", "method": {"name": "Harmonic phonons and their coupling to the electrons by linear response in r²SCAN, without spin–orbit coupling, and then the Boltzmann equation, whose result our own script scales to the converged plasma energy", "program": "dft", "known_error": "In our tests it gave 0.35 to 1.6 times the measured resistivities of 37 compounds, and typically 0.85 times."}, "notes": ["The mesh of phonons stands for a supercell 14 Å wide. The electrons' smearing of 0.4 eV, with which the phonons were calculated, can hide a weak charge-density wave. For the sums over the Fermi surface, the phonons and their coupling were interpolated onto a much denser mesh.", "The wire is a square one along an edge of the cubic cell, whose walls scatter every electron diffusely. Wires in other directions may differ: in our two tests on cubic metals, they gave up to 7% more in NiAl, and about twice as much in ReO₃.", "In our tests on 20 superconductors, λ in r²SCAN was typically 1.5 times the value inferred from experiment."], "caution": "Some of these results are doubtful; see the notes after them.", "structure": {"cell": {"a": 2.673}, "sites": [["Cu", "1a", 0, 0, 0], ["Be", "1b", 0.5, 0.5, 0.5]], "relaxed_in": "r²SCAN", "starting_structure": "a measured one from the Crystallography Open Database"}, "values": {"resistivity_300K_microohm_cm": 3.9, "resistivity_rise_300K_percent_per_K": 0.43, "resistivity_77K_microohm_cm": 0.4, "resistivity_of_8nm_wire_along_best_of_three_axes_300K_microohm_cm": 9.9, "current_weighted_mean_free_path_300K_nm": 17, "drude_lifetime_300K_fs": 13, "electronic_thermal_conductivity_by_wiedemann_franz_300K_W_per_m_K": 190, "plasma_energy_eV": 9.7, "root_mean_square_fermi_speed_1e6_m_per_s": 1.22, "states_of_both_spins_at_fermi_level_per_eV_per_atom": 0.23, "electron_phonon_coupling_lambda": 0.32, "transport_electron_phonon_coupling": 0.36, "phonon_energy_below_which_half_of_the_transport_coupling_lies_meV": 21, "phonon_energy_below_which_half_of_the_resistivity_at_77K_lies_meV": 18}, "ground_state": {"method": "r²SCAN", "program": "dft", "energy_above_hull_meV_per_atom": 0, "magnetic_order": "none"}, "notes_on_the_results": {"notes": ["In μΩ cm, the resistivity is 1207 times the transport coupling, λ_tr, over the square of the plasma energy in eV, times 0.86 for how fully 300 K excites the phonons, and times 0.98 for the rest: the current favours the states that scatter least, and the bands change within kT of the Fermi level. The rise with temperature and the value at 77 K are by Ziman's formula, which at 77 K lay 10 to 80% above the full Boltzmann equation in our tests.", "The mean free path isn't scaled to the converged plasma energy, and its convergence with the mesh for the Fermi surface wasn't checked. With an eighth of the points on the mesh for the Fermi surface, the resistivity comes out within 1%, and the wire's differs by under 1%. The full mesh's density of states is within 3% of the converged one. The phonons' own mesh wasn't refined. At q = (0.5, 0, 0) and q = (0.5, 0.5, 0.5) in the reciprocal axes of the cell that is given, where a distortion would double the primitive cell, the phonons are merely interpolated, so an instability there could be missed."]}, "run_times": {"this_property": ["r²SCAN single point (2 atoms, 500 k-points): 4 s on 4 vCPUs (AMD EPYC).", "r²SCAN relaxation, 2 runs (2 atoms): 4 s (4,394 k-points, 5 steps) and 5 s (10,976 k-points, 4 steps) on 4 vCPUs (Intel Xeon 6975P-C).", "r²SCAN DFPT electron–phonon coupling with its ground state, Boltzmann resistivity and Eliashberg equations (2 atoms, 2,916 k-points, 108-point q-mesh, 70,304-point fine k- and q-mesh): 3.7 min on 16 vCPUs (Intel Xeon).", "Together these used 60 vCPU-minutes."]}}